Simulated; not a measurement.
{"material": "Cmcm ScGe(010) on I4/mcm Ta₂Si(211)", "family": "joints between two conductors", "design": {"substrate": "Ta2Si", "film": "ScGe", "fit": 1}, "method": "One abrupt interface between two stoichiometric slabs in vacuum, at 0 K, with the film strained to the substrate. Indices are on the axes of each space group's standard setting. Each crystal was relaxed beforehand in r²SCAN+rVV10 in VASP. The learned potential PET-MAD ranked its faces and endings, and with D3 chose the arrangement, and but for magnetic metals and some other magnets set the film's thinning and inner displacements and each slab's far face, which DFT holds as they are. r²SCAN+rVV10 in our DFT code (PAW, 480 eV, dipole correction) relaxed up to 6 Å on each side of the interface, and the same atoms of each slab alone, for up to three pairs of endings. The values are those of the pair with the highest work of separation less the cost of its two cuts, which is the potential's less what the bare slabs gain in DFT.", "check_against_measurements": {"summary": "The works were compared with published values for 30 pairs. The 6 pairs of solid elements, whose values rest on estimated surface energies, were 0.27 J/m² off (root mean square), but the 24 of a metal on a carbide, nitride or boride, mostly measured as liquid drops and then raised by 28% (the median by which the solid metals' calculated surface energies exceed their liquids' measured surface tensions), were 1.3 J/m² too high on average, and their differences hardly beat predicting none (1.15 against 1.26 J/m²). The work functions of 41 faces, nearly all of elements, were 0.31 eV off, and 0.11 eV too low on average. Works between other compounds, and the distance, are unchecked. About a fifth of the library was added after this comparison: most of its magnets, ordered alloys and semimetals, every crystal of over 24 atoms, and those with Pr, Nd or a noble gas.", "properties": {"work of separation": {"bar": "missed, with an error in a change of 1.18 J/m², against a bar of 0.45 and 1.44 for predicting no change", "least_change_taken_as_resolved": "1.45 J/m²"}, "contact potential": {"bar": "missed, with an error in a change of 0.41 eV, against a bar of 0.30 and 0.82 for predicting no change", "least_change_taken_as_resolved": "0.45 eV"}}}, "warnings": ["Nothing tests how far the two crystals would react in time, or whether this interface could be grown. Other faces, endings or oxygen contents can give very different values."], "caution": "Some of these results are doubtful; see the notes after them.", "substrate": {"formula": "Ta2Si", "space_group": "I4/mcm", "lattice_lengths_A": [6.152, 6.152, 5.042], "face": "(211)", "cells_in_the_ending": 1, "outer_planes_before_relaxing": "TaSi, Ta₂ at 0.6 Å, TaSi at 1.1 Å, TaSi at 2.5 Å", "on_the_relaxed_bare_face": "each element's outermost atom lies at a depth of 0.0 Å for Si and 0.5 Å for Ta", "bare_work_function_eV": 4.46}, "film": {"formula": "ScGe", "space_group": "Cmcm", "lattice_lengths_A": [4.009, 10.064, 3.758], "face": "(010)", "cells_in_the_ending": 1, "outer_planes_before_relaxing": "Sc, Ge at 0.5 Å, Ge at 2.3 Å, Sc at 2.7 Å", "on_the_relaxed_bare_face": "each element's outermost atom lies at a depth of 0.0 Å for Sc and 0.3 Å for Ge", "note": "The lattice lengths are the unstrained crystal's, and the bare levels the strained film's.", "bare_work_function_eV": 2.8}, "fit": "8 cells of ScGe(010) on 3 of Ta₂Si(211), with [20-1] along [11-3], in 118.5 Å² and 186 atoms; the film is strained by +0.4% and −2.0% in the plane and +0.5% along its normal", "values": {"work_of_separation_J_per_m2": 2.92, "shortest_distance_across_A": 2.57, "contact_potential_eV": -1.65}, "standard_errors": {}, "definitions": {"work_of_separation_J_per_m2": "The energy to part the interface into two relaxed slabs, with the film still strained.", "shortest_distance_across_A": "The shortest distance between an atom of the substrate and one of the film.", "contact_potential_eV": "The film's work function less the substrate's, on the bare faces that join."}, "search": ["the learned potential PET-MAD, with D3's dispersion, relaxed 32 placings, and has a work of separation of 3.26 J/m² for this one", "Ta₂Si ends, before relaxing and in one cell of its face, in TaSi, Ta₂ at 0.6 Å, TaSi at 1.1 Å, TaSi at 2.5 Å", "ScGe ends, before relaxing and in one cell of its face, in Sc, Ge at 0.5 Å, Ge at 2.3 Å, Sc at 2.7 Å"], "other_endings": [], "bonding": "shortest distance across 2.57 Å (Ge–Si, the film's atom first); contacts within 1.17 times their covalent radii and 0.7 Å of both atoms' shortest: Ge–Si 1.7 per nm² at 2.57–2.61 Å, Ge–Ta 9.3 per nm² at 2.61–3.13 Å, Sc–Si 7.6 per nm² at 2.75–3.17 Å, Sc–Ta 12.7 per nm² at 2.82–3.33 Å", "structure": {"cell_A": [[3.792, 7.858, 0.0], [-11.292, 7.858, 0.0], [0.0, 0.0, 40.32]], "symbols": "Si Ta Ta Ta Ta Si Si Ta Ta Ta Ta Si Si Ta Ta Ta Ta Si Si Ta Ta Ta Ta Si Si Ta Ta Ta Ta Si Si Ta Ta Ta Ta Si Si Ta Ta Ta Ta Si Si Ta Ta Ta Ta Si Si Ta Ta Ta Ta Si Si Ta Ta Ta Ta Si Si Ta Ta Ta Ta Si Si Ta Ta Ta Ta Si Si Ta Ta Ta Ta Si Si Ta Ta Ta Ta Si Si Ta Ta Ta Ta Si Sc Ge Ge Sc Sc Ge Ge Sc Sc Ge Ge Sc Sc Ge Ge Sc Sc Ge Ge Sc Sc Ge Ge Sc Sc Ge Ge Sc Sc Ge Ge Sc Sc Ge Ge Sc Sc Ge Ge Sc Sc Ge Ge Sc Sc Ge Ge Sc Sc Ge Ge Sc Sc Ge Ge Sc Sc Ge Ge Sc Sc Ge Ge Sc Sc Ge Ge Sc Sc Ge Ge Sc Sc Ge Ge Sc Sc Ge Ge Sc Sc Ge Ge Sc Sc Ge Ge Sc Sc Ge Ge Sc Sc Ge Ge Sc", "substrate_atoms": 90, "positions_from_the_learned_potential_A": [[-8.15, 7.55, 7.36], [-5.6, 11.07, 7.88], [-6.95, 5.21, 8.15], [-5.71, 8.03, 8.18], [-3.15, 9.95, 8.5], [-5.66, 13.62, 8.46], [-6.89, 11.78, 9.94], [-8.14, 7.49, 10.07], [-5.66, 9.54, 10.45], [-4.4, 12.28, 10.52], [-6.92, 14.23, 10.82], [-3.13, 9.98, 11.09], [-4.38, 8.16, 12.29], [-6.85, 11.79, 12.51], [-8.15, 5.94, 12.88], [-1.85, 8.59, 12.93], [-4.43, 10.63, 13.27], [-6.87, 14.23, 13.49], [-3.1, 12.43, 14.73], [-4.33, 8.16, 14.93], [-1.83, 10.13, 15.22], [-5.62, 12.9, 15.39], [-6.91, 7.06, 15.74], [-4.35, 10.63, 15.88], [-5.56, 8.79, 17.22], [-3.14, 12.54, 17.38], [-9.34, 6.51, 17.79], [-3.04, 9.2, 17.59], [-5.67, 11.25, 18.03], [-6.88, 7.06, 18.51], [1.9, 7.55, 7.36], [0.67, 3.21, 7.88], [-8.19, 13.06, 8.15], [-10.73, 8.03, 8.18], [-8.18, 9.95, 8.5], [0.6, 5.76, 8.46], [-0.63, 3.93, 9.94], [1.91, 7.49, 10.07], [0.61, 1.69, 10.45], [1.86, 4.42, 10.52], [-0.66, 6.38, 10.82], [-8.16, 9.98, 11.09], [-9.4, 8.16, 12.29], [-0.58, 3.93, 12.51], [1.91, 5.94, 12.88], [-6.88, 8.59, 12.93], [-9.46, 10.62, 13.27], [-0.61, 6.36, 13.48], [-8.13, 12.43, 14.68], [-9.34, 8.16, 14.95], [-6.86, 10.16, 15.26], [0.66, 5.03, 15.4], [3.16, 7.07, 15.7], [-9.41, 10.63, 15.87], [-10.58, 8.8, 17.28], [-8.11, 12.48, 17.22], [0.72, 6.43, 17.85], [-8.02, 9.44, 17.68], [0.66, 3.39, 18.09], [3.18, 7.01, 18.34], [-3.12, 7.55, 7.36], [-4.36, 3.21, 7.88], [-1.92, 5.21, 8.15], [-0.68, 8.03, 8.18], [-1.91, 2.09, 8.5], [-4.43, 5.76, 8.46], [-1.87, 11.78, 9.94], [-3.11, 7.49, 10.07], [-0.63, 9.54, 10.45], [-3.17, 4.42, 10.52], [-5.68, 6.38, 10.82], [-1.9, 2.12, 11.09], [0.65, 8.16, 12.29], [-5.61, 3.93, 12.51], [-3.12, 5.94, 12.88], [-0.62, 0.73, 12.93], [-3.19, 2.76, 13.25], [-5.64, 6.37, 13.5], [-1.85, 4.55, 14.71], [0.71, 8.12, 14.91], [-0.58, 2.28, 15.26], [-4.35, 5.0, 15.33], [-1.88, 7.0, 15.69], [-3.1, 2.73, 15.8], [-0.55, 8.68, 17.18], [-1.87, 4.54, 17.31], [-4.37, 6.5, 17.6], [-1.89, 1.39, 17.63], [-4.53, 3.33, 17.79], [-1.86, 6.94, 18.36], [-10.31, 8.86, 32.96], [-8.42, 10.82, 32.7], [0.99, 2.96, 30.8], [-8.41, 12.78, 30.32], [0.99, 2.96, 28.06], [-8.42, 8.85, 27.57], [1.0, 4.93, 25.76], [-8.41, 10.82, 25.27], [-10.33, 8.87, 22.98], [-8.42, 10.83, 22.5], [1.0, 3.0, 20.75], [-8.4, 12.75, 20.12], [0.99, 4.93, 32.96], [2.88, 6.89, 32.7], [1.0, 6.89, 30.8], [-0.9, 1.0, 30.32], [1.0, 6.89, 28.06], [-8.41, 12.78, 27.57], [1.01, 8.86, 25.76], [2.89, 6.89, 25.27], [1.0, 4.92, 23.01], [2.88, 6.87, 22.54], [1.02, 6.97, 20.75], [-0.83, 1.03, 20.34], [1.0, 8.86, 32.96], [-0.9, 2.97, 32.7], [-2.78, 2.96, 30.8], [-0.89, 4.93, 30.32], [-2.78, 2.96, 28.06], [-0.9, 1.0, 27.57], [-2.77, 4.93, 25.76], [-0.89, 2.96, 25.27], [1.0, 8.9, 22.98], [-0.9, 2.98, 22.48], [-2.58, 3.09, 19.61], [-0.83, 5.08, 20.27], [-2.78, 4.93, 32.96], [-0.89, 6.89, 32.7], [-2.77, 6.89, 30.8], [-0.88, 8.86, 30.32], [-2.77, 6.89, 28.06], [-0.89, 4.93, 27.57], [-2.76, 8.86, 25.76], [-0.88, 6.89, 25.27], [-2.77, 4.87, 22.95], [-0.88, 6.9, 22.55], [-2.85, 6.96, 20.74], [-0.79, 8.93, 20.03], [-2.77, 8.86, 32.96], [-0.88, 10.82, 32.7], [-2.76, 10.82, 30.8], [-4.66, 4.93, 30.32], [-2.76, 10.82, 28.06], [-0.88, 8.85, 27.57], [-6.54, 4.93, 25.76], [-0.87, 10.82, 25.27], [-2.74, 8.94, 22.93], [-0.84, 10.81, 22.42], [-2.89, 10.92, 19.56], [-4.68, 4.92, 20.23], [-6.55, 4.93, 32.96], [-4.66, 6.89, 32.7], [-6.54, 6.89, 30.8], [-4.65, 8.86, 30.32], [-6.54, 6.89, 28.06], [-4.66, 4.93, 27.57], [-6.53, 8.86, 25.76], [-4.65, 6.89, 25.27], [-6.52, 4.81, 23.02], [-4.62, 6.89, 22.65], [-6.53, 6.83, 21.05], [-4.83, 8.74, 20.01], [-6.54, 8.86, 32.96], [-4.65, 10.82, 32.7], [-6.53, 10.82, 30.8], [-4.64, 12.78, 30.32], [-6.53, 10.82, 28.06], [-4.65, 8.85, 27.57], [-6.52, 12.78, 25.76], [-4.64, 10.82, 25.27], [-6.52, 8.9, 23.01], [-4.66, 10.81, 22.46], [-6.51, 10.78, 20.62], [-4.61, 12.85, 20.33], [-6.53, 12.79, 32.96], [-8.43, 6.89, 32.7], [-6.52, 14.75, 30.8], [-8.42, 8.86, 30.32], [-6.52, 14.75, 28.06], [-4.64, 12.78, 27.57], [-10.3, 8.86, 25.76], [-8.42, 6.89, 25.27], [-6.54, 12.74, 22.97], [-8.47, 6.88, 22.63], [-6.52, 14.7, 20.65], [-8.46, 8.74, 20.35]], "relaxed_positions_A": [[-8.15, 7.55, 7.36], [-5.6, 11.07, 7.88], [-6.95, 5.21, 8.15], [-5.71, 8.03, 8.18], [-3.15, 9.95, 8.5], [-5.66, 13.62, 8.46], [-6.89, 11.78, 9.94], [-8.14, 7.49, 10.07], [-5.66, 9.54, 10.45], [-4.4, 12.28, 10.52], [-6.92, 14.23, 10.82], [-3.13, 9.98, 11.09], [-4.38, 8.16, 12.29], [-6.85, 11.79, 12.51], [-8.15, 5.94, 12.88], [-1.85, 8.59, 12.93], [-4.4, 10.6, 13.3], [-6.87, 14.22, 13.49], [-3.11, 12.41, 14.74], [-4.38, 8.15, 14.93], [-1.84, 10.11, 15.26], [-5.63, 12.87, 15.38], [-6.93, 7.03, 15.75], [-4.37, 10.61, 15.92], [-5.59, 8.77, 17.24], [-3.19, 12.53, 17.4], [-9.38, 6.46, 17.85], [-3.08, 9.16, 17.6], [-5.64, 11.21, 18.1], [-6.9, 7.04, 18.54], [1.9, 7.55, 7.36], [0.67, 3.21, 7.88], [-8.19, 13.06, 8.15], [-10.73, 8.03, 8.18], [-8.18, 9.95, 8.5], [0.6, 5.76, 8.46], [-0.63, 3.93, 9.94], [1.91, 7.49, 10.07], [0.61, 1.69, 10.45], [1.86, 4.42, 10.52], [-0.66, 6.38, 10.82], [-8.16, 9.98, 11.09], [-9.4, 8.16, 12.29], [-0.58, 3.93, 12.51], [1.91, 5.94, 12.88], [-6.88, 8.59, 12.93], [-9.43, 10.58, 13.29], [-0.61, 6.35, 13.48], [-8.14, 12.41, 14.69], [-9.39, 8.15, 14.96], [-6.88, 10.17, 15.3], [0.65, 5.0, 15.38], [3.15, 7.02, 15.72], [-9.43, 10.6, 15.91], [-10.63, 8.76, 17.33], [-8.14, 12.44, 17.24], [0.65, 6.38, 17.88], [-8.07, 9.34, 17.66], [0.6, 3.37, 18.1], [3.12, 6.94, 18.35], [-3.12, 7.55, 7.36], [-4.36, 3.21, 7.88], [-1.92, 5.21, 8.15], [-0.68, 8.03, 8.18], [-1.91, 2.09, 8.5], [-4.43, 5.76, 8.46], [-1.87, 11.78, 9.94], [-3.11, 7.49, 10.07], [-0.63, 9.54, 10.45], [-3.17, 4.42, 10.52], [-5.68, 6.38, 10.82], [-1.9, 2.12, 11.09], [0.65, 8.16, 12.29], [-5.61, 3.93, 12.51], [-3.12, 5.94, 12.88], [-0.62, 0.73, 12.93], [-3.16, 2.73, 13.27], [-5.65, 6.36, 13.49], [-1.85, 4.52, 14.7], [0.68, 8.1, 14.92], [-0.59, 2.26, 15.3], [-4.36, 4.97, 15.31], [-1.89, 6.96, 15.69], [-3.11, 2.7, 15.83], [-0.6, 8.62, 17.21], [-1.91, 4.54, 17.31], [-4.42, 6.48, 17.59], [-1.95, 1.31, 17.62], [-4.55, 3.28, 17.82], [-1.95, 6.91, 18.42], [-10.27, 8.84, 33.02], [-8.38, 10.8, 32.76], [1.03, 2.94, 30.86], [-8.37, 12.76, 30.38], [1.03, 2.94, 28.11], [-8.38, 8.83, 27.63], [1.04, 4.9, 25.82], [-8.37, 10.8, 25.33], [-10.29, 8.85, 23.05], [-8.38, 10.79, 22.55], [1.03, 2.99, 20.78], [-8.35, 12.74, 20.17], [1.03, 4.91, 33.02], [2.92, 6.87, 32.76], [1.04, 6.87, 30.86], [-0.86, 0.98, 30.38], [1.04, 6.87, 28.11], [-8.37, 12.76, 27.63], [1.05, 8.83, 25.82], [2.93, 6.87, 25.33], [1.03, 4.89, 23.07], [2.93, 6.85, 22.59], [1.05, 6.94, 20.78], [-0.77, 0.99, 20.33], [1.04, 8.84, 33.02], [-0.86, 2.94, 32.76], [-2.74, 2.94, 30.86], [-0.85, 4.9, 30.38], [-2.74, 2.94, 28.11], [-0.86, 0.98, 27.63], [-2.73, 4.9, 25.82], [-0.85, 2.94, 25.33], [1.05, 8.88, 23.04], [-0.86, 2.95, 22.52], [-2.51, 3.05, 19.57], [-0.82, 5.04, 20.32], [-2.74, 4.91, 33.02], [-0.85, 6.87, 32.76], [-2.73, 6.87, 30.86], [-0.84, 8.83, 30.38], [-2.73, 6.87, 28.11], [-0.85, 4.9, 27.63], [-2.72, 8.83, 25.82], [-0.84, 6.87, 25.33], [-2.75, 4.84, 23.02], [-0.82, 6.87, 22.59], [-2.79, 6.93, 20.89], [-0.78, 8.93, 20.04], [-2.73, 8.84, 33.02], [-0.84, 10.8, 32.76], [-2.72, 10.8, 30.86], [-4.62, 4.9, 30.38], [-2.72, 10.8, 28.11], [-0.84, 8.83, 27.63], [-6.5, 4.9, 25.82], [-0.83, 10.8, 25.33], [-2.71, 8.91, 23.01], [-0.81, 10.77, 22.47], [-2.89, 10.89, 19.55], [-4.61, 4.85, 20.28], [-6.51, 4.91, 33.02], [-4.62, 6.87, 32.76], [-6.5, 6.87, 30.86], [-4.61, 8.83, 30.38], [-6.5, 6.87, 28.11], [-4.62, 4.9, 27.63], [-6.49, 8.83, 25.82], [-4.61, 6.87, 25.33], [-6.47, 4.8, 23.08], [-4.59, 6.86, 22.69], [-6.49, 6.8, 21.06], [-4.76, 8.68, 20.03], [-6.5, 8.84, 33.02], [-4.61, 10.8, 32.76], [-6.49, 10.8, 30.86], [-4.6, 12.76, 30.38], [-6.49, 10.8, 28.11], [-4.61, 8.83, 27.63], [-6.48, 12.76, 25.82], [-4.6, 10.8, 25.33], [-6.47, 8.87, 23.07], [-4.6, 10.8, 22.52], [-6.43, 10.77, 20.73], [-4.58, 12.82, 20.42], [-6.49, 12.77, 33.02], [-8.39, 6.87, 32.76], [-6.48, 14.73, 30.86], [-8.38, 8.83, 30.38], [-6.48, 14.73, 28.11], [-4.6, 12.76, 27.63], [-10.26, 8.83, 25.82], [-8.38, 6.87, 25.33], [-6.5, 12.72, 23.05], [-8.42, 6.86, 22.66], [-6.47, 14.68, 20.71], [-8.39, 8.73, 20.4]], "largest_force_eV_per_A": 0.046}, "notes_on_the_results": {"warnings": ["The joined cell has rearranged, moving an atom of Ge in ScGe by 1.2 Å, and another search could end elsewhere."]}, "run_times": ["structure search with the learned potential PET-MAD and D3 (186 atoms): 170 s on 16 vCPUs (Intel Xeon).", "r²SCAN+rVV10 relaxation of a slab in our DFT code, 3 runs (90 to 186 atoms): 70 to 1,085 s each on 16 vCPUs (Intel Xeon).", "r²SCAN+rVV10 single point of a slab in our DFT code (186 atoms): 486 s on 60 vCPUs (Intel Xeon).", "r²SCAN+rVV10 single point of a slab in our DFT code, 2 runs (90 to 96 atoms): 101 to 311 s each on 16 vCPUs (Intel Xeon)."]}